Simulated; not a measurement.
{"formula": "Mg3PtIn3Ge2", "space_group": "P-62m", "property": "Bader charges", "method": {"name": "r²SCAN, with Bader's analysis of the density", "program": "our DFT code", "known_error": "In our tests on over 100 crystals, our DFT code's and VASP's mean charges of an element differed by 0.01 e in the median, and by about 0.3 e at most, in perchlorates, where our DFT code's match a calculation with all the electrons."}, "notes": ["A Bader charge is not an oxidation state: in a salt it's usually smaller, and in an alloy it also counts how the atoms share the space.", "Our own script averages the atoms' charges, and gives any maximum of the density on a bond between two like atoms of a non-metal or metalloid to those atoms.", "Electrons between the atoms, as in an electride, count as an atom's unless the density has a maximum there.", "The values leave out spin–orbit coupling."], "values": {"mean_charges_e": {"Mg": 1.59, "Pt": -2.1, "In": 0.21, "Ge": -1.64}, "mean_basin_volumes_Å3": {"Mg": 7.1, "Pt": 29.8, "In": 22.4, "Ge": 33.4}}, "structure": {"cell": {"a": 7.209, "c": 4.11}, "sites": [["Mg", "3f", 0.387, 0, 0], ["Pt", "1a", 0, 0, 0], ["In", "3g", 0.7429, 0, 0.5], ["Ge", "2d", "1/3", "2/3", 0.5]], "relaxed_in": "r²SCAN", "starting_structure": "a calculated one from the Alexandria database"}, "ground_state": {"method": "r²SCAN", "program": "our DFT code", "energy_above_hull_meV_per_atom": 70, "magnetic_order": "none"}, "run_times": {"this_property": ["Our DFT code, r²SCAN single point with Bader charges (9 atoms, 588 k-points): 29 s on 4 vCPUs (AMD EPYC)."]}}